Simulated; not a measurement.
{"formula": "Ag2PbCl4", "space_group": "C2/m", "property": "refractive index and optical absorption", "method": {"name": "r²SCAN+rVV10 by independent particles, moved to HSE06's gap, without excitons, local fields, phonons or spin–orbit coupling", "program": "dft", "known_error": "In our tests on 54 crystals with direct gaps over 1.2 eV, it missed the refractive index measured below the gap by 3% on average, while Abbe numbers were about a quarter too high, and absorption near the edge was often only half the measured."}, "notes": ["If p, d or f levels of Pb form a band edge, spin–orbit coupling mixes them, which can brighten a weak or forbidden transition, though not one that parity forbids, and can shrink the spread between polarisations.", "The onsets share the error of HSE06's gap. In our tests on ten halides of Tl or Pb, HSE06 without spin–orbit coupling missed the measured gap by 0.3 eV on average, either way.", "In our tests on five halides of Tl or Pb, HSE06's gap with the coupling was 0.4 to 1.0 eV narrower than the measured one.", "Coordinates of k are in the reciprocal axes of the conventional cell.", "The remaining notes are on the crystal's structure and ground state.", "r²SCAN+rVV10 puts Cu's and Ag's filled d levels too high, so such a compound's gap is typically 1 to 2 eV too narrow, and can close.", "With spin–orbit coupling a gap in r²SCAN+rVV10 is usually too narrow, so it needn't be nearer the real one than the gap without."], "caution": "Some of these results are doubtful; see the notes after them.", "values": {"refractive_index_at_long_wavelengths": 1.99, "electronic_permittivity": 3.98, "refractive_index_at_589_nm": 2.05, "refractive_index_at_589_nm_by_polarisation": {"perpendicular to the bc plane": 2.0, "along b": 2.07, "along c": 2.09}, "birefringence_at_long_wavelengths": 0.074, "birefringence_at_589_nm": 0.083, "abbe_number": 22, "onset_of_direct_absorption_at_1_per_μm_eV": 4.08, "onset_above_band_gap_eV": 0.17, "onset_of_direct_absorption_at_10_per_μm_eV": 4.34, "direct_absorption_at_589_nm_per_μm": 0, "efficiency_of_an_ideal_solar_cell_0.5_μm_thick_by_direct_absorption_percent": 0.0}, "structure": {"cell": {"a": 11.533, "b": 4.354, "c": 7.612, "beta": 102.88}, "sites": [["Ag", "4i", 0.3726, 0, 0.442], ["Pb", "2a", 0, 0, 0], ["Cl", "4i", 0.123, 0, 0.3772], ["Cl", "4i", 0.3675, 0, 0.1101]], "relaxed_in": "r²SCAN+rVV10", "starting_structure": "a calculated one from the Alexandria database"}, "ground_state": {"method": "r²SCAN+rVV10", "program": "dft", "energy_above_hull_meV_per_atom": 62, "magnetic_order": "none"}, "notes_on_the_results": {"notes": ["Every transition is moved up by 0.88 eV, which makes the least direct gap 4.05 eV, as in HSE06. The band gap in HSE06 is 3.92 eV, and without phonons nothing is absorbed between the two.", "The transition across r²SCAN+rVV10's least direct gap, at the zone-boundary point k = (0, 0, 0.5), is weak: its Kane energy 2|p|²/m is 0.75 eV, as a mean over polarisations. The first transition at that point whose mean Kane energy is 1 eV or more lies 0.30 eV higher.", "Some polarisation reaches 1 per μm at 4.05 eV, and at 4.41 eV all of them do, a spread of 0.36 eV. The first polarisation lies perpendicular to the ab plane and the last along a, 89° apart.", "Up to 11 eV, the mean ε₂, smoothed by 0.1 eV, has peaks of 5.6 at 6.4 eV and 4.8 at 8.3 eV.", "Spin–orbit coupling, which is left out, narrows the least direct gap by 0.29 eV, and may move the onsets by as much."]}, "run_times": {"this_property": ["HSE06 single point with band energies (7 atoms, 30 k-points, bands at 6 k-points): 13 s on 16 vCPUs (Intel Xeon).", "r²SCAN+rVV10 single point with independent-particle optics (7 atoms, 108 k-points, 75 bands, k·p interpolation between the k-points): 60 s on 4 vCPUs (Intel Xeon).", "r²SCAN+rVV10 single point with independent-particle optics (7 atoms, 108 k-points, 1 k-point for the optics, 16 empty bands): 27 s on 4 vCPUs (Intel Xeon).", "Together these used 9.3 vCPU-minutes."]}}